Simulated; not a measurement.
{"pair": "Tc–Tl", "atomic_numbers": [43, 81], "series": ["Short-range repulsion between Tc and another atom", "Short-range repulsion between Tl and another atom"], "about": "The energy of two neutral atoms as they're pushed together, over that of the separate atoms in the same method. It sets how an ion scatters and slows in plasma etching, sputtering and implantation. Each value is that of the lowest electronic state found with the nuclei at rest. A real collision can be too fast to stay in that state, and can eject electrons, and in a solid the neighbours change the last few eV.", "method": "All-electron calculations in PySCF, spin-unrestricted, with scalar relativity (spin-free X2C), Gaussian nuclei, density fitting and no spin–orbit coupling. The basis is Dyall's uncontracted all-electron triple-zeta one, to which we added even-tempered diffuse functions, and d and f functions in its gaps. It has no counterpoise correction. Of the functionals, r²SCAN is the main one, and only ωB97M-V has a term for dispersion.", "search": "At each distance r²SCAN searched the spins and the numbers of filled σ, π, δ and φ orbitals, in the like double-zeta basis, with real orbitals and the symmetry C2v. It moved one electron at a time, tried the neighbouring distances' configurations and orbitals, and tried opposite spins on the two atoms. The other methods ranked up to twelve of its configurations within 2 eV of its lowest, in that basis. Its own lowest few and each of theirs were then run in the triple-zeta basis, where each method gives its lowest. They all start from r²SCAN's orbitals, so they can miss a state that it puts higher or lacks, as where Hartree–Fock would part the two spins further, or slide into another of the same symmetry. No solution's stability was tested, so one may be a saddle point, and too high. For each free atom, up to eight within 2 eV were run in every method. A d-block atom was also run from every high-spin filling of its s and d orbitals, and of their hybrids. Under about 100 eV, Hartree–Fock then made a like search of its own for the pair, and gives the lower of its two results. MP2 and CCSD(T) weren't run on that search's states. Since r²SCAN doesn't keep Tc's d⁵s², every method, with MP2 and CCSD(T), was also run under about 15 eV from the free atoms' Hartree–Fock orbitals, with Tc in that state and any spins opposed, and gives its lowest result.", "correlated_methods": "CCSD(T) is unrestricted MP2 in the triple-zeta basis, plus the difference between CCSD(T) and MP2 in the double-zeta one, without its highest empty orbitals. For the pair it's the lowest over the configurations that are lowest in r²SCAN, ωB97M-V or MP2. A run with an amplitude over 0.6 has broken down, and isn't counted, for the pair or for an atom. CCSD(T) also needs the same Hartree–Fock determinant in both bases. So under 100 eV it isn't given where a jump in the difference between their MP2 correlation energies suggests otherwise, as at about 0.2% of points. MP2 and CCSD(T) correlate the outer 26 of the 124 electrons, and are given only at distances where a gap still lies between those and the rest. In MP2 tests of four heavy pairs that freeze shallow shells, that raised the repulsion by up to 4% at 20 to 110 eV, and by up to 16% at a few eV.", "formulas": "ZBL, Kr–C and Molière aren't calculations of this pair. They're the general screened Coulomb formulas that simulators of sputtering and implantation use, with the last two on Firsov's screening length, as in SDTrimSP's manual (Mutzke et al., report IPP 2019-02).", "numerical_checks": "A sample of 89 pairs was searched again, about twice as widely. Atoms with open d shells are the hardest to search, and there is one such atom in 39 of those pairs, and two in 14. Of the sample's 1845 distances, the second search was over 0.05 eV lower at 5 (at worst by 0.08 eV, for Mg–La at 2.2 Å, or 4% of its energy of 2.11 eV), and the first at 4 (at worst by 0.12 eV, for Br–Zr at 2 Å, or 7.1% of its energy of -1.67 eV). At 24 test geometries of 12 pairs, a much finer grid, exact integrals on the same density, and dropping fewer nearly dependent functions each moved r²SCAN's repulsion by at most 0.004 eV, and at most 0.7%.", "lab_check": "This sort of pair hasn't been checked against measurements, which we have only for pairs of noble gases. Pairs of noble gases missed our check against 26 curves of 14 pairs, which were fitted to the scattering of fast beams between 1954 and 1974, and mostly come from one review (Leonas, Sov. Phys. Usp. 15, 266 (1973)). At the middles of those curves, from 0.4 to 78 eV, r²SCAN's closest approach is off by a mean 5.4% (the mark was 5%, the signed mean is +3.7% and the worst 13%), CCSD(T)'s by 5.4% and the ZBL formula's by 9.7%. In its changes between pairs, of a mean 0.61 Å, r²SCAN is off by 21% (the mark was a third), with the right sign in 219 of the 222 over 0.1 Å.", "doubts": ["All the methods lack spin–orbit coupling, which is strong in Tl. In rough tests of six pairs with W, Pt, Pb or Bi (smeared r²SCAN without spin, in the double-zeta basis), it raised the repulsion by 8 to 48% at 2 to 5 eV, and moved it by up to 5% near 35 eV, and by at most 0.6% over 200 eV. So the last few eV are probably too low, and the free atom's spin needn't be the real one's.", "Some of these results are doubtful; see the notes after them."], "free_atoms_in_r²SCAN": {"Tc": {"spin": 5, "highest_filled_level_eV": -3.62}, "Tl": {"spin": 1, "highest_filled_level_eV": -2.89}}, "energies_eV": [{"distance_Å": 0.4, "r²SCAN": 7902.1, "LDA": 7878.6, "PBE0": 7896.3, "ωB97M-V": 7901.3, "Hartree–Fock": 7917.5, "ZBL": 8531.2, "Kr–C": 7462.4, "Molière": 9010.0}, {"distance_Å": 0.45, "r²SCAN": 5511.0, "LDA": 5493.0, "PBE0": 5506.6, "ωB97M-V": 5510.4, "Hartree–Fock": 5521.2, "ZBL": 6016.5, "Kr–C": 5198.1, "Molière": 6522.1}, {"distance_Å": 0.5, "r²SCAN": 3946.8, "LDA": 3932.1, "PBE0": 3943.5, "ωB97M-V": 3946.4, "Hartree–Fock": 3955.6, "ZBL": 4340.5, "Kr–C": 3703.0, "Molière": 4792.6}, {"distance_Å": 0.6, "r²SCAN": 2176.8, "LDA": 2165.2, "PBE0": 2174.3, "ωB97M-V": 2176.4, "Hartree–Fock": 2185.3, "ZBL": 2381.4, "Kr–C": 1981.6, "Molière": 2672.3}, {"distance_Å": 0.7, "r²SCAN": 1265.4, "LDA": 1256.1, "PBE0": 1263.6, "ωB97M-V": 1265.3, "Hartree–Fock": 1273.6, "ZBL": 1377.5, "Kr–C": 1118.3, "Molière": 1535.6}, {"distance_Å": 0.8, "r²SCAN": 748.1, "LDA": 740.9, "PBE0": 746.7, "ωB97M-V": 748.0, "Hartree–Fock": 754.8, "MP2": 748.9, "CCSD(T)": 750.3, "ZBL": 828.9, "Kr–C": 655.3, "Molière": 901.3}, {"distance_Å": 0.9, "r²SCAN": 453.9, "LDA": 448.2, "PBE0": 452.8, "ωB97M-V": 453.7, "Hartree–Fock": 459.3, "MP2": 454.1, "CCSD(T)": 455.4, "ZBL": 514.7, "Kr–C": 394.6, "Molière": 537.5}, {"distance_Å": 1.0, "r²SCAN": 284.6, "LDA": 280.0, "PBE0": 283.7, "ωB97M-V": 284.4, "Hartree–Fock": 289.3, "MP2": 284.4, "CCSD(T)": 285.8, "ZBL": 328.3, "Kr–C": 242.3, "Molière": 324.6}, {"distance_Å": 1.1, "r²SCAN": 183.8, "LDA": 179.7, "PBE0": 183.1, "ωB97M-V": 183.5, "Hartree–Fock": 188.4, "MP2": 183.5, "CCSD(T)": 184.9, "ZBL": 214.3, "Kr–C": 151.0, "Molière": 198.0}, {"distance_Å": 1.2, "r²SCAN": 121.2, "LDA": 117.3, "PBE0": 120.6, "ωB97M-V": 120.8, "Hartree–Fock": 126.3, "MP2": 120.6, "CCSD(T)": 122.1, "ZBL": 142.9, "Kr–C": 95.16, "Molière": 121.8}, {"distance_Å": 1.3, "r²SCAN": 80.65, "LDA": 77.01, "PBE0": 80.2, "ωB97M-V": 80.39, "Hartree–Fock": 86.47, "MP2": 79.75, "CCSD(T)": 81.51, "ZBL": 97.11, "Kr–C": 60.5, "Molière": 75.41}, {"distance_Å": 1.4, "r²SCAN": 54.01, "LDA": 50.59, "PBE0": 53.67, "ωB97M-V": 53.79, "Hartree–Fock": 59.89, "MP2": 52.81, "CCSD(T)": 54.67, "ZBL": 67.14, "Kr–C": 38.74, "Molière": 46.98}, {"distance_Å": 1.5, "r²SCAN": 36.05, "LDA": 33.16, "PBE0": 36.1, "ωB97M-V": 36.15, "Hartree–Fock": 41.66, "MP2": 34.99, "CCSD(T)": 36.79, "ZBL": 47.15, "Kr–C": 24.95, "Molière": 29.42}, {"distance_Å": 1.6, "r²SCAN": 23.7, "LDA": 21.28, "PBE0": 23.81, "ωB97M-V": 24.18, "Hartree–Fock": 28.76, "MP2": 23.17, "CCSD(T)": 24.29, "ZBL": 33.58, "Kr–C": 16.15, "Molière": 18.51}, {"distance_Å": 1.8, "r²SCAN": 9.404, "LDA": 7.788, "PBE0": 9.613, "ωB97M-V": 10.19, "Hartree–Fock": 13.18, "MP2": 9.343, "CCSD(T)": 10.37, "ZBL": 17.65, "Kr–C": 6.847, "Molière": 7.405}, {"distance_Å": 2.0, "r²SCAN": 2.627, "LDA": 1.286, "PBE0": 2.851, "ωB97M-V": 3.405, "Hartree–Fock": 5.996, "MP2": 3.521, "CCSD(T)": 3.566, "ZBL": 9.642, "Kr–C": 2.94, "Molière": 3.0}, {"distance_Å": 2.2, "r²SCAN": -0.21, "LDA": -1.366, "PBE0": 0.006, "ωB97M-V": 0.538, "Hartree–Fock": 2.751, "MP2": 0.952, "CCSD(T)": 0.72, "ZBL": 5.422, "Kr–C": 1.276, "Molière": 1.228}, {"distance_Å": 2.4, "r²SCAN": -1.217, "LDA": -2.239, "PBE0": -1.015, "ωB97M-V": -0.494, "Hartree–Fock": 1.294, "MP2": -0.163, "CCSD(T)": -0.293, "ZBL": 3.115, "Kr–C": 0.558, "Molière": 0.507}], "closest_approach": {"about": "The turning point of a head-on collision with that energy in the centre-of-mass frame, by interpolating each method's energies.", "values": [{"energy_eV": 1, "distance_Å": {"r²SCAN": 2.09, "LDA": 2.015, "PBE0": 2.106, "ωB97M-V": 2.151, "MP2": 2.195, "CCSD(T)": 2.169, "ZBL": 2.828, "Kr–C": 2.259, "Molière": 2.246}, "formulas'_errors_in_%_of_r²SCAN's_distance": {"ZBL": 35.3, "Kr–C": 8.1, "Molière": 7.5}, "of_the_methods_but_Hartree–Fock": {"spread_in_%_of_r²SCAN's_distance": 8.6, "against_ZBL": "all stop the atoms closer together"}}, {"energy_eV": 3, "distance_Å": {"r²SCAN": 1.983, "LDA": 1.928, "PBE0": 1.993, "ωB97M-V": 2.019, "Hartree–Fock": 2.177, "MP2": 2.029, "CCSD(T)": 2.028, "ZBL": 2.414, "Kr–C": 1.995, "Molière": 2.0}, "formulas'_errors_in_%_of_r²SCAN's_distance": {"ZBL": 21.7, "Kr–C": 0.6, "Molière": 0.9}, "of_the_methods_but_Hartree–Fock": {"spread_in_%_of_r²SCAN's_distance": 5.1, "against_ZBL": "all stop the atoms closer together"}}, {"energy_eV": 10, "distance_Å": {"r²SCAN": 1.788, "LDA": 1.755, "PBE0": 1.792, "ωB97M-V": 1.804, "Hartree–Fock": 1.87, "MP2": 1.785, "CCSD(T)": 1.808, "ZBL": 1.988, "Kr–C": 1.711, "Molière": 1.734}, "formulas'_errors_in_%_of_r²SCAN's_distance": {"ZBL": 11.2, "Kr–C": -4.3, "Molière": -3.0}, "of_the_methods_but_Hartree–Fock": {"spread_in_%_of_r²SCAN's_distance": 2.9, "against_ZBL": "all stop the atoms closer together"}}, {"energy_eV": 30, "distance_Å": {"r²SCAN": 1.545, "LDA": 1.523, "PBE0": 1.545, "ωB97M-V": 1.547, "Hartree–Fock": 1.589, "MP2": 1.538, "CCSD(T)": 1.55, "ZBL": 1.634, "Kr–C": 1.458, "Molière": 1.496}, "formulas'_errors_in_%_of_r²SCAN's_distance": {"ZBL": 5.8, "Kr–C": -5.6, "Molière": -3.2}, "of_the_methods_but_Hartree–Fock": {"spread_in_%_of_r²SCAN's_distance": 1.7, "against_ZBL": "all stop the atoms closer together"}}, {"energy_eV": 100, "distance_Å": {"r²SCAN": 1.247, "LDA": 1.238, "PBE0": 1.246, "ωB97M-V": 1.246, "Hartree–Fock": 1.261, "MP2": 1.245, "CCSD(T)": 1.249, "ZBL": 1.292, "Kr–C": 1.189, "Molière": 1.241}, "formulas'_errors_in_%_of_r²SCAN's_distance": {"ZBL": 3.6, "Kr–C": -4.6, "Molière": -0.5}, "of_the_methods_but_Hartree–Fock": {"spread_in_%_of_r²SCAN's_distance": 0.9, "against_ZBL": "all stop the atoms closer together"}}, {"energy_eV": 300, "distance_Å": {"r²SCAN": 0.988, "LDA": 0.985, "PBE0": 0.988, "ωB97M-V": 0.988, "Hartree–Fock": 0.992, "MP2": 0.988, "CCSD(T)": 0.989, "ZBL": 1.021, "Kr–C": 0.956, "Molière": 1.016}, "formulas'_errors_in_%_of_r²SCAN's_distance": {"ZBL": 3.3, "Kr–C": -3.3, "Molière": 2.8}, "of_the_methods_but_Hartree–Fock": {"spread_in_%_of_r²SCAN's_distance": 0.4, "against_ZBL": "all stop the atoms closer together"}}, {"energy_eV": 1000, "distance_Å": {"r²SCAN": 0.744, "LDA": 0.743, "PBE0": 0.744, "ωB97M-V": 0.744, "Hartree–Fock": 0.746, "ZBL": 0.762, "Kr–C": 0.72, "Molière": 0.78}, "formulas'_errors_in_%_of_r²SCAN's_distance": {"ZBL": 2.4, "Kr–C": -3.2, "Molière": 4.8}, "of_the_methods_but_Hartree–Fock": {"spread_in_%_of_r²SCAN's_distance": 0.2, "against_ZBL": "all stop the atoms closer together"}}, {"energy_eV": 3000, "distance_Å": {"r²SCAN": 0.544, "LDA": 0.544, "PBE0": 0.544, "ωB97M-V": 0.544, "Hartree–Fock": 0.545, "ZBL": 0.56, "Kr–C": 0.533, "Molière": 0.58}, "formulas'_errors_in_%_of_r²SCAN's_distance": {"ZBL": 2.9, "Kr–C": -2.2, "Molière": 6.5}, "of_the_methods_but_Hartree–Fock": {"spread_in_%_of_r²SCAN's_distance": 0.1, "against_ZBL": "all stop the atoms closer together"}}]}, "momentum_transfer_cross_section": {"about": "The classical scattering integral of 1 − cos θ over the impact area, at that energy in the centre-of-mass frame, by our own quadrature. A calculated curve counts only where it's positive, so the pair's attraction is left out. The nuclear stopping is the energy that the moving atom loses to one at rest, integrated over the impact area, and so is that area times half its loss in a head-on collision. It's for the elements' mean masses, and leaves out electronic stopping.", "values": [{"energy_eV": 100, "area_Å²": {"r²SCAN": 5.63, "LDA": 5.53, "PBE0": 5.62, "ωB97M-V": 5.61, "MP2": 5.57, "CCSD(T)": 5.64, "ZBL": 6.02, "Kr–C": 5.02, "Molière": 5.4}, "formulas'_errors_in_%_of_r²SCAN's_area": {"ZBL": 7.0, "Kr–C": -10.9, "Molière": -4.2}, "nuclear_stopping": {"Tc on Tl": {"energy_in_the_laboratory_eV": 148, "eV_Å²": {"r²SCAN": 365.0, "ZBL": 390.0}}, "Tl on Tc": {"energy_in_the_laboratory_eV": 309, "eV_Å²": {"r²SCAN": 761.0, "ZBL": 814.0}}}}, {"energy_eV": 300, "area_Å²": {"r²SCAN": 3.61, "LDA": 3.57, "PBE0": 3.6, "ωB97M-V": 3.6, "MP2": 3.6, "CCSD(T)": 3.61, "ZBL": 3.82, "Kr–C": 3.32, "Molière": 3.7}, "formulas'_errors_in_%_of_r²SCAN's_area": {"ZBL": 6.0, "Kr–C": -7.8, "Molière": 2.6}, "nuclear_stopping": {"Tc on Tl": {"energy_in_the_laboratory_eV": 444, "eV_Å²": {"r²SCAN": 701.0, "ZBL": 743.0}}, "Tl on Tc": {"energy_in_the_laboratory_eV": 926, "eV_Å²": {"r²SCAN": 1460.0, "ZBL": 1550.0}}}}, {"energy_eV": 1000, "area_Å²": {"r²SCAN": 2.08, "LDA": 2.07, "PBE0": 2.08, "ωB97M-V": 2.08, "ZBL": 2.19, "Kr–C": 1.95, "Molière": 2.26}, "formulas'_errors_in_%_of_r²SCAN's_area": {"ZBL": 5.3, "Kr–C": -6.2, "Molière": 8.8}, "nuclear_stopping": {"Tc on Tl": {"energy_in_the_laboratory_eV": 1479, "eV_Å²": {"r²SCAN": 1350.0, "ZBL": 1420.0}}, "Tl on Tc": {"energy_in_the_laboratory_eV": 3087, "eV_Å²": {"r²SCAN": 2810.0, "ZBL": 2960.0}}}}, {"energy_eV": 3000, "area_Å²": {"r²SCAN": 1.17, "LDA": 1.17, "PBE0": 1.17, "ωB97M-V": 1.17, "ZBL": 1.23, "Kr–C": 1.11, "Molière": 1.31}, "formulas'_errors_in_%_of_r²SCAN's_area": {"ZBL": 5.0, "Kr–C": -5.4, "Molière": 12.2}, "nuclear_stopping": {"Tc on Tl": {"energy_in_the_laboratory_eV": 4437, "eV_Å²": {"r²SCAN": 2270.0, "ZBL": 2390.0}}, "Tl on Tc": {"energy_in_the_laboratory_eV": 9262, "eV_Å²": {"r²SCAN": 4740.0, "ZBL": 4980.0}}}}]}, "electronic_states": {"about": "In r²SCAN. The screening is the energy as a share of the bare nuclei's repulsion. The spin is the excess of electrons with one spin over those with the other, or 2S. Where S² is well over S(S + 1), the determinant mixes several spin states, and its spin needn't be the true ground state's. Other methods' spins are given where their lowest configuration's differs. A dipole is positive if the second atom's end is. The next configuration's energy is over the lowest's, and is given only where one that was run lies within 1 eV. It has to differ in its numbers of σ, π, δ or φ electrons, or of doubly filled orbitals.", "values": [{"distance_Å": 0.4, "screening": 0.063, "electrons": "42 σ, 50 π, 24 δ, 8 φ", "spin": 2, "S²": 2.01, "highest_filled_level_eV": -2.96, "dipole_D": -3.47, "spin_in_other_methods": {"Hartree–Fock": 4}, "next_configuration_eV": 0.99, "starts_tried": 23}, {"distance_Å": 0.45, "screening": 0.0494, "electrons": "43 σ, 51 π, 24 δ, 6 φ", "spin": 4, "S²": 6.01, "highest_filled_level_eV": -3.2, "dipole_D": -2.45, "next_configuration_eV": 0.19, "starts_tried": 20}, {"distance_Å": 0.5, "screening": 0.0393, "electrons": "43 σ, 52 π, 24 δ, 5 φ", "spin": 2, "S²": 2.01, "highest_filled_level_eV": -3.91, "dipole_D": -3.98, "spin_in_other_methods": {"LDA": 0, "PBE0": 0, "ωB97M-V": 0, "Hartree–Fock": 0}, "next_configuration_eV": 0.08, "starts_tried": 17}, {"distance_Å": 0.6, "screening": 0.026, "electrons": "44 σ, 52 π, 24 δ, 4 φ", "spin": 0, "S²": 0.0, "highest_filled_level_eV": -5.22, "dipole_D": -6.06, "starts_tried": 10}, {"distance_Å": 0.7, "screening": 0.0177, "electrons": "44 σ, 52 π, 24 δ, 4 φ", "spin": 0, "S²": 0.0, "highest_filled_level_eV": -4.95, "dipole_D": -5.29, "next_configuration_eV": 0.89, "starts_tried": 12}, {"distance_Å": 0.8, "screening": 0.0119, "electrons": "44 σ, 52 π, 24 δ, 4 φ", "spin": 0, "S²": 0.0, "highest_filled_level_eV": -4.69, "dipole_D": -5.05, "spin_in_other_methods": {"Hartree–Fock": 2}, "next_configuration_eV": 0.6, "starts_tried": 11}, {"distance_Å": 0.9, "screening": 0.00815, "electrons": "44 σ, 52 π, 24 δ, 4 φ", "spin": 0, "S²": 0.0, "highest_filled_level_eV": -4.58, "dipole_D": -5.29, "spin_in_other_methods": {"Hartree–Fock": 2}, "next_configuration_eV": 0.38, "starts_tried": 14}, {"distance_Å": 1.0, "screening": 0.00568, "electrons": "44 σ, 52 π, 24 δ, 4 φ", "spin": 0, "S²": 0.0, "highest_filled_level_eV": -4.48, "dipole_D": -5.84, "spin_in_other_methods": {"Hartree–Fock": 2}, "next_configuration_eV": 0.13, "starts_tried": 18}, {"distance_Å": 1.1, "screening": 0.00403, "electrons": "45 σ, 51 π, 24 δ, 4 φ", "spin": 2, "S²": 2.01, "highest_filled_level_eV": -4.8, "dipole_D": -1.12, "spin_in_other_methods": {"LDA": 0, "PBE0": 0, "ωB97M-V": 0, "MP2": 0}, "next_configuration_eV": 0.04, "starts_tried": 19}, {"distance_Å": 1.2, "screening": 0.0029, "electrons": "44 σ, 52 π, 24 δ, 4 φ", "spin": 0, "S²": 0.0, "highest_filled_level_eV": -4.11, "dipole_D": -6.57, "spin_in_other_methods": {"Hartree–Fock": 2}, "next_configuration_eV": 0.06, "starts_tried": 18}, {"distance_Å": 1.3, "screening": 0.00209, "electrons": "44 σ, 52 π, 24 δ, 4 φ", "spin": 0, "S²": 0.0, "highest_filled_level_eV": -4.05, "dipole_D": -5.71, "next_configuration_eV": 0.3, "starts_tried": 15}, {"distance_Å": 1.4, "screening": 0.00151, "electrons": "44 σ, 52 π, 24 δ, 4 φ", "spin": 0, "S²": 0.0, "highest_filled_level_eV": -4.09, "dipole_D": -4.63, "next_configuration_eV": 0.45, "starts_tried": 20}, {"distance_Å": 1.5, "screening": 0.00108, "electrons": "45 σ, 52 π, 23 δ, 4 φ", "spin": 2, "S²": 2.1, "highest_filled_level_eV": -4.54, "dipole_D": -1.66, "spin_in_other_methods": {"LDA": 0, "PBE0": 0, "ωB97M-V": 0, "MP2": 0, "CCSD(T)": 0}, "next_configuration_eV": 0.3, "starts_tried": 16}, {"distance_Å": 1.6, "screening": 0.000756, "electrons": "45 σ, 52 π, 23 δ, 4 φ", "spin": 2, "S²": 2.06, "highest_filled_level_eV": -3.95, "dipole_D": -1.59, "spin_in_other_methods": {"Hartree–Fock": 4}, "next_configuration_eV": 0.86, "starts_tried": 17}, {"distance_Å": 1.8, "screening": 0.000337, "electrons": "46 σ, 52 π, 22 δ, 4 φ", "spin": 4, "S²": 6.14, "highest_filled_level_eV": -4.05, "dipole_D": -0.39, "spin_in_other_methods": {"MP2": 2}, "next_configuration_eV": 0.5, "starts_tried": 17}, {"distance_Å": 2.0, "screening": 0.000105, "electrons": "46 σ, 52 π, 22 δ, 4 φ", "spin": 4, "S²": 6.16, "highest_filled_level_eV": -4.34, "dipole_D": -0.33, "starts_tried": 17}, {"distance_Å": 2.2, "screening": -9.2e-06, "electrons": "46 σ, 52 π, 22 δ, 4 φ", "spin": 4, "S²": 6.23, "highest_filled_level_eV": -4.22, "dipole_D": -0.25, "next_configuration_eV": 0.73, "starts_tried": 17}, {"distance_Å": 2.4, "screening": -5.82e-05, "electrons": "46 σ, 52 π, 22 δ, 4 φ", "spin": 4, "S²": 6.33, "highest_filled_level_eV": -3.94, "dipole_D": -0.17, "next_configuration_eV": 0.28, "starts_tried": 20}]}, "convergence_with_the_basis": [{"distance_Å": 0.5, "r²SCAN_eV": {"double_zeta": 3975.6, "triple_zeta": 3946.8, "quadruple_zeta": 3937.5}, "triple_over_quadruple_in_%": 0.2}, {"distance_Å": 1.0, "r²SCAN_eV": {"double_zeta": 288.7, "triple_zeta": 284.6, "quadruple_zeta": 282.5}, "triple_over_quadruple_in_%": 0.7}, {"distance_Å": 1.5, "r²SCAN_eV": {"double_zeta": 36.81, "triple_zeta": 36.05, "quadruple_zeta": 35.91}, "triple_over_quadruple_in_%": 0.4}, {"distance_Å": 2.0, "r²SCAN_eV": {"double_zeta": 2.655, "triple_zeta": 2.627, "quadruple_zeta": 2.609}, "triple_over_quadruple_in_%": 0.7}], "against_VASP": {"about": "How close VASP's PAW files can come. These are other runs than those above: r²SCAN without spin and with Fermi smearing of 0.3 eV, for the pair and its atoms, so that both codes treat spin and occupations alike. The values are free energies. VASP had its PBE-made files, a cubic box of 11 Å and the stated cutoff. Its error is against PySCF with all electrons, and includes those of its frozen cores, its overlapping spheres, its cutoff and its box, and that of PySCF's basis. The box's reached 3.5% in tests with Cs, at 3 eV. VASP's error is given as a percentage only where the all-electron repulsion is over 3 eV. A null is a run that didn't converge or finish, as VASP's may not where its spheres overlap far.", "values": [{"distance_Å": 1.1, "all_electrons_eV": 181.1, "VASP_eV": {"Tc and Tl at 400 eV": 11.6, "Tc_pv and Tl_d at 400 eV": 133.9, "Tc_sv_GW and Tl_sv_GW at 900 eV": 204.3}, "error_in_%": {"Tc and Tl at 400 eV": -93.6, "Tc_pv and Tl_d at 400 eV": -26.1, "Tc_sv_GW and Tl_sv_GW at 900 eV": 12.8}}, {"distance_Å": 1.2, "all_electrons_eV": 118.4, "VASP_eV": {"Tc and Tl at 400 eV": 7.687, "Tc_pv and Tl_d at 400 eV": 90.15, "Tc_sv_GW and Tl_sv_GW at 900 eV": 129.0}, "error_in_%": {"Tc and Tl at 400 eV": -93.5, "Tc_pv and Tl_d at 400 eV": -23.9, "Tc_sv_GW and Tl_sv_GW at 900 eV": 9.0}}, {"distance_Å": 1.3, "all_electrons_eV": 78.0, "VASP_eV": {"Tc and Tl at 400 eV": 5.794, "Tc_pv and Tl_d at 400 eV": 61.3, "Tc_sv_GW and Tl_sv_GW at 900 eV": 82.78}, "error_in_%": {"Tc and Tl at 400 eV": -92.6, "Tc_pv and Tl_d at 400 eV": -21.4, "Tc_sv_GW and Tl_sv_GW at 900 eV": 6.1}}, {"distance_Å": 1.4, "all_electrons_eV": 51.41, "VASP_eV": {"Tc and Tl at 400 eV": 4.948, "Tc_pv and Tl_d at 400 eV": 42.12, "Tc_sv_GW and Tl_sv_GW at 900 eV": 53.46}, "error_in_%": {"Tc and Tl at 400 eV": -90.4, "Tc_pv and Tl_d at 400 eV": -18.1, "Tc_sv_GW and Tl_sv_GW at 900 eV": 4.0}}, {"distance_Å": 1.5, "all_electrons_eV": 33.64, "VASP_eV": {"Tc and Tl at 400 eV": 4.42, "Tc_pv and Tl_d at 400 eV": 28.93, "Tc_sv_GW and Tl_sv_GW at 900 eV": 34.4}, "error_in_%": {"Tc and Tl at 400 eV": -86.9, "Tc_pv and Tl_d at 400 eV": -14.0, "Tc_sv_GW and Tl_sv_GW at 900 eV": 2.3}}, {"distance_Å": 1.6, "all_electrons_eV": 21.62, "VASP_eV": {"Tc and Tl at 400 eV": 3.782, "Tc_pv and Tl_d at 400 eV": 19.47, "Tc_sv_GW and Tl_sv_GW at 900 eV": 21.88}, "error_in_%": {"Tc and Tl at 400 eV": -82.5, "Tc_pv and Tl_d at 400 eV": -9.9, "Tc_sv_GW and Tl_sv_GW at 900 eV": 1.2}}, {"distance_Å": 1.8, "all_electrons_eV": 7.869, "VASP_eV": {"Tc and Tl at 400 eV": 1.865, "Tc_pv and Tl_d at 400 eV": 7.569, "Tc_sv_GW and Tl_sv_GW at 900 eV": 7.937}, "error_in_%": {"Tc and Tl at 400 eV": -76.3, "Tc_pv and Tl_d at 400 eV": -3.8, "Tc_sv_GW and Tl_sv_GW at 900 eV": 0.9}}, {"distance_Å": 2.0, "all_electrons_eV": 1.633, "VASP_eV": {"Tc and Tl at 400 eV": -0.116, "Tc_pv and Tl_d at 400 eV": 1.664, "Tc_sv_GW and Tl_sv_GW at 900 eV": 1.665}}, {"distance_Å": 2.2, "all_electrons_eV": -1.022, "VASP_eV": {"Tc and Tl at 400 eV": -1.47, "Tc_pv and Tl_d at 400 eV": -0.98, "Tc_sv_GW and Tl_sv_GW at 900 eV": -0.998}}, {"distance_Å": 2.4, "all_electrons_eV": -2.014, "VASP_eV": {"Tc and Tl at 400 eV": -2.117, "Tc_pv and Tl_d at 400 eV": -1.983, "Tc_sv_GW and Tl_sv_GW at 900 eV": -1.99}}]}, "notes_on_the_results": {"doubts": ["r²SCAN's lowest free Tc atom has a hybrid of s and dz², where Hartree–Fock's and CCSD(T)'s is d⁵s². So their curves end in unlike atoms, and r²SCAN's last few eV are less sure, as are the formulas' errors against them."]}, "run_times": ["a free atom's levels in PySCF, in r²SCAN and then Hartree–Fock, to choose its frozen core, 2 runs (1 atoms): 6 to 9 s each on 16 vCPUs (AMD EPYC).", "all-electron runs of a free atom in PySCF: a search of its configurations in r²SCAN, and then LDA, PBE0, ωB97M-V, Hartree–Fock, MP2 and CCSD(T), 2 runs (1 atoms): 54 to 136 s each on 16 vCPUs (AMD EPYC).", "all-electron runs of the pair at each distance in PySCF: a search of its configurations in r²SCAN, and then LDA, PBE0, ωB97M-V, Hartree–Fock, MP2 and CCSD(T) (2 atoms): 9,370 s on 32 vCPUs (AMD EPYC).", "a search of the pair's configurations, in all-electron Hartree–Fock in PySCF (2 atoms): 7,165 s on 32 vCPUs (AMD EPYC).", "all-electron runs of a free atom in PySCF, from each high-spin filling of its s and d orbitals: r²SCAN, LDA, PBE0, ωB97M-V, Hartree–Fock, MP2 and CCSD(T) (1 atoms): 411 s on 16 vCPUs (AMD EPYC).", "all-electron runs of the pair in PySCF, in each method, from its free atoms' Hartree–Fock orbitals (2 atoms): 1,989 s on 16 vCPUs (AMD EPYC).", "all-electron r²SCAN single points without spin in PySCF, of the pair and its atoms (2 atoms): 448 s on 16 vCPUs (AMD EPYC)."]}